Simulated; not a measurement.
{"formula": "YAu3Al2", "space_group": "Cmmm", "property": "relaxed structure and formation energy", "method": {"name": "r²SCAN", "program": "our DFT code", "known_error": "On alloys and other crystals with few anions or none in our tests, it missed measured formation enthalpies by 0.05 eV per atom and volumes by 1.5% on average. Its competing phases and elements may have used any of our builds. Put on one zero, their energies agreed within 0.13 meV per atom in nine of ten, but about one magnetic run in fifty ended in another state."}, "notes": ["The values with spin–orbit coupling rest on a further run, with no atom moved. All the others leave it out. In our tests on six compounds, our DFT code and VASP differed by 0.01 eV per atom on average in the coupling's effect on the formation energy.", "The hull is built from a list of measured and predicted phases of these elements, in the same method. Most of those were relaxed by a learned potential and then loosely by DFT, which in a few left the potential's cell as it was.", "In our tests the cohesive energies of 22 transition metals missed by 0.4 eV per atom on average, and a compound carries its elements' errors in proportion.", "The states at the Fermi level are averaged over about 0.1 eV.", "A label such as Au1 counts that element's sites, in the structure's order.", "The formation energy is relative to hcp Y (ferromagnetic in r²SCAN, unlike the real metal; the moments lower that metal by about 40 meV per Y atom), fcc Au and fcc Al.", "Our list of phases has no other structure of this formula, so none was compared."], "values": {"formation_energy_eV_per_atom": -0.671, "energy_above_hull_meV_per_atom": 43, "cohesive_energy_eV_per_atom": 4.27, "band_gap_eV": 0.0, "states_at_fermi_level_per_eV_per_atom": 0.35, "unenhanced_sommerfeld_coefficient_mJ_per_K2_per_mol_of_atoms": 0.83, "density_g_per_cm3": 10.81, "volume_Å3_per_atom": 18.78, "magnetic_order": "none", "formation_energy_with_spin_orbit_eV_per_atom": -0.699, "band_gap_with_spin_orbit_eV": 0.0, "states_at_fermi_level_with_spin_orbit_per_eV_per_atom": 0.36, "dimensions_of_bonding": 3, "is_polar": false, "nearest_neighbours_Å": {"Au–Al": 2.66, "Y–Au": 3.02}, "neighbours": {"Y": "10 Au (2 at 3.02, 4 at 3.19 and 4 at 3.47 Å) and 8 Al at 3.52 Å", "Au1": "4 Al at 2.73 Å, 4 Au at 2.82 Å and 4 Y at 3.47 Å [distorted icosahedron]", "Au2": "4 Al at 2.66 Å, 4 Au (2 at 2.82 and 2 at 2.96 Å) and 3 Y (1 at 3.02 and 2 at 3.19 Å)", "Al": "6 Au (4 at 2.66 and 2 at 2.73 Å), 2 Al at 2.67 Å and 4 Y at 3.52 Å [icosahedron]"}, "lowest_mixture_of_other_formulas": [{"formula": "Y2Au6Al3", "space_group": "R-3c", "share_of_atoms": 0.733, "formation_energy_eV_per_atom": -0.73, "structure_is_by_analogy": true}, {"formula": "YAu2Al2", "space_group": "P4/nmm", "share_of_atoms": 0.167, "formation_energy_eV_per_atom": -0.786, "structure_is_by_analogy": true}, {"formula": "AuAl2", "space_group": "Fm-3m", "share_of_atoms": 0.1, "formation_energy_eV_per_atom": -0.483, "structure_is_from": "the Materials Project"}], "energy_above_that_mixture_meV_per_atom": 43}, "structure": {"cell": {"a": 5.344, "b": 9.527, "c": 4.428}, "sites": [["Y", "2a", 0, 0, 0], ["Au", "2c", 0.5, 0, 0.5], ["Au", "4i", 0, 0.3174, 0], ["Al", "4f", 0.25, 0.25, 0.5]], "relaxed_in": "r²SCAN", "before_relaxation": {"source": "a guess, made by putting other elements into a known structure and scaling its cell", "space_group": "Cmmm", "cell": {"a": 5.553, "b": 9.326, "c": 4.308}, "sites": [["Y", "2a", 0, 0, 0], ["Au", "2c", 0.5, 0, 0.5], ["Au", "4i", 0, 0.3389, 0], ["Al", "4f", 0.25, 0.25, 0.5]]}}, "notes_on_the_results": {"notes": ["DFT reaches this structure both by itself and after a learned potential has taken the relaxation's first steps. No distortion of lower symmetry was looked for, except any that an order of spins or orbitals brings, so the crystal may be unstable against one.", "No lower state came from starting with parallel or opposed spins."]}, "run_times": {"relaxation_and_ground_state": ["The learned potential PET-MAD, first guess at the structure, which DFT may not use (6 atoms): 12 s on 4 vCPUs (AMD EPYC).", "Our DFT code, r²SCAN single point, 11 runs: from 7 s (6 atoms, 320 k-points, light settings) to 21 s (12 atoms, 150 k-points, spin-polarised, light settings) on 4 vCPUs (AMD EPYC), summing to 2.1 min.", "Our DFT code, r²SCAN single point, 2 runs (12 atoms, spin-polarised, light settings): 9 s (150 k-points) and 13 s (168 k-points) on 16 vCPUs (AMD EPYC).", "Our DFT code, r²SCAN relaxation, 2 runs (6 atoms): 10 s (120 k-points, 6 steps) and 14 s (336 k-points, 4 steps) on 4 vCPUs (AMD EPYC).", "Our DFT code, r²SCAN relaxation (6 atoms, 891 k-points, 5 steps): 12 s on 16 vCPUs (AMD EPYC).", "Our DFT code, r²SCAN single point with band energies (6 atoms, 420 k-points, bands at 317 k-points): 5 s on 16 vCPUs (AMD EPYC).", "Our DFT code, r²SCAN single point with density of states (6 atoms, 216 k-points, 1,728-point k-mesh for the density of states): 12 s on 4 vCPUs (AMD EPYC).", "Our DFT code, r²SCAN+SOC single point with density of states (6 atoms, 216 k-points, 1,728-point k-mesh for the density of states): 23 s on 16 vCPUs (AMD EPYC).", "Together these used 28 vCPU-minutes."]}}